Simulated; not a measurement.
{"formula": "Y2Zn3Ga", "space_group": "Pmm2", "property": "plasma frequency and Fermi velocity", "method": {"name": "r²SCAN", "program": "The DFT code and BoltzTraP2 26.3.1", "known_error": "In our tests on 28 metals, its plasma frequencies missed the measured ones by 13% in the median and were mostly too high, most of all in the magnets Fe and FeSn, at 1.7 and 2.6 times the measured."}, "notes": ["BoltzTraP2 interpolated the bands from 1859 irreducible k-points. The sums over the Fermi surface are at 300 K, without spin–orbit coupling. The plasma frequency is Drude's, unscreened. All electrons are taken to have one mean free path λ, which isn't calculated. Correlations that make electrons heavier are left out."], "structure": {"cell": {"a": 3.613, "b": 4.379, "c": 7.594}, "sites": [["Y", "1a", 0, 0, 0], ["Y", "1b", 0, 0.5, 0.4995], ["Zn", "1c", 0.5, 0, 0.3318], ["Zn", "1c", 0.5, 0, 0.6632], ["Zn", "1d", 0.5, 0.5, 0.1697], ["Ga", "1d", 0.5, 0.5, 0.8344]], "relaxed_in": "r²SCAN", "starting_structure": "a calculated one from the Alexandria database"}, "values": {"plasma_frequency_eV": 4.96, "rms_fermi_velocity_1e5_m_per_s": 5.8, "resistivity_times_mean_free_path_1e-16_ohm_m2": 12.2, "lowest_plasma_frequency_eV": 4.07, "highest_plasma_frequency_eV": 6.09, "resistivity_times_mean_free_path_along_best_axis_1e-16_ohm_m2": 7.85, "resistivity_times_mean_free_path_along_worst_axis_1e-16_ohm_m2": 19.7}, "ground_state": {"method": "r²SCAN", "program": "dft", "energy_above_hull_meV_per_atom": 21, "magnetic_order": "none"}, "notes_on_the_results": {"notes": ["The plasma frequency is 6.09 eV along a, 4.49 along b and 4.07 along c, with a root mean square of 4.96. On their own k-mesh, these sums have 0.56 states per eV and atom at the Fermi level.", "The resistivity times λ is 7.85 × 10⁻¹⁶ Ω m² along a, 14.8 along b and 19.7 along c, with a harmonic mean of 12.2."]}, "run_times": {"this_property": ["r²SCAN single point with band energies (6 atoms, 378 k-points, bands at 120 k-points): 35 s on 4 vCPUs (AMD EPYC).", "r²SCAN single point with band energies, 6 runs (6 atoms, 378 k-points): from 9 s (bands at 294 k-points) to 41 s (bands at 1,859 k-points) on 16 vCPUs (AMD EPYC), summing to 1.8 min.", "BoltzTraP2, band interpolation and Boltzmann transport, 4 runs (6 atoms): from 8 s (5 bands, 120 irreducible k-points) to 24 s (6 bands, 1,859 irreducible k-points) on 4 vCPUs (AMD EPYC), summing to 51 s.", "Together these used 35 vCPU-minutes."]}}